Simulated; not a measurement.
{"title": "A matched pair for the selective deposition of Mo: MoOCl₄, with no inhibitor, on Mo(110) and on ZrO₂", "precursor": "MoOCl₄ [tetrachlorooxomolybdenum]", "co-reactant": "H₂ [hydrogen]", "series": ["Selective deposition: each precursor, with no inhibitor, on two surfaces. The first is bare Mo(110), and the second is hydroxylated monoclinic ZrO₂(-111), with 4.5 bridging OH per nm²", "Selective deposition: MoOCl₄ [tetrachlorooxomolybdenum], with no inhibitor, on two surfaces. The first is bare Mo(110), and the second is each member in turn"], "method": "Plane-wave PAW DFT, on periodic slabs. Learned potentials quenched any glass and proposed the poses and paths, and r²SCAN+rVV10 refined the lowest, so it gives the structures, bond lengths and charges. The other functionals' energies are single points on those structures, with hybrids only where the slab has a gap. A lower pose or path may exist, and only a few sorts of first reaction were searched.", "known_errors": "Such calculations failed our test of whether they predict a measured selectivity. A kinetic rule, which we fixed beforehand, turned their energies into a call of growth on one surface, on the other, or with no selectivity. It was right for 22 of 50 published cases (44%), where always saying “no selectivity” is right for 25. Of the 25 selective cases it got 6 and had 3 backwards, and it called 9 of the other 25 selective. Where all the functionals agreed it was right for 19 of 38. On 24 further cases it got 11, as does that same guess. This tests the slabs, the energies and that rule together, and says nothing of any one energy's accuracy. The simpler comparisons of rates that are given here weren't tested themselves, and neither they nor the methods' agreement should be read as a forecast of whether or where a film grows. Each surface is one small, ideal patch, which is taken to stay as it is. A rate is that of the most reactive site that was found, however scarce, so a face with few such sites can seem as reactive as one with many. Steps, grain boundaries, dirt, later reactions, the precursor's decomposition in the gas and the growth of nuclei are left out, so a ratio of first steps' rates isn't a film's selectivity. This method's transition states missed our check against measurements: r²SCAN+rVV10 put 18 of 19, mostly of small molecules on silicon and metals, lower against the gas than experiments do, and was off by 0.38 eV on average (76% of their mean size, or 3.7 decades in a rate at 250 °C), and rev-vdW-DF2 by 0.30 eV (59%). A second check judged r²SCAN+rVV10's mean errors by pass marks that we fixed beforehand. Its measurements are mostly of small molecules, and its desorptions mostly of weakly bound ones, near 200 K. The 55 free-energy barriers to desorption from metals were 22% off, mostly too high, which passes, but is no better than guessing one value for all (rev-vdW-DF2 was 30% off, mostly too low, and misses). Without Au and Ag r²SCAN+rVV10's error is 32%, which would miss. The 31 on bare oxides and graphite were 18% off, which passes (rev-vdW-DF2 was 29% off, and misses). The 20 prefactors of desorption were 1.5 decades off, mostly too high, which only just passes, but is no better than guessing one value for all. The 16 free-energy barriers to a first reaction on metals were 26% off, mostly too low, which misses (rev-vdW-DF2 was 26% off, mostly too low, and misses). The 14 free-energy barriers to a layer's decomposition on metals were 51% off, mostly too high, which misses, and is no better than guessing one value for all (rev-vdW-DF2 was 50% off, and misses). The worst was four times too high, in a perfect layer that left its fragments no free site, and 3 more layers gave no value. The 10 chances that a precursor reacts at a collision were 4.2 decades off, too high in 8, which misses, and is no better than guessing one value for all (rev-vdW-DF2 was 4.0 decades off, too high in 8, and misses). About half of those references are our estimates from the dose that saturates a face, whereas the calculation is for its best site. The 12 chances that H₂ or CH₄ reacts at a collision with a metal were 1.6 decades off, too high in 12, which passes (rev-vdW-DF2 was 1.0 decades off, too high in 10, and passes). The 43 full layers' densities were 27% off, which misses. On metals the outcome was right for 42 of 43 molecules that react on heating, and 18 of 27 that leave whole, which misses. Another 5 of its slowest cases hadn't ended. No rate was checked for a precursor of Mo, Ru or Hf, on a native oxide, or for any precursor on a layer.", "definitions": "Energies are electronic ones, in eV, with no zero-point term. A binding energy, a top and a reaction energy count from the surface and the molecule apart, and are negative where they lie lower. A reaction's top is its highest saddle, or what stands in for one, and its products may lie higher still. Its barrier is that top above the whole molecule's bound state, as it's given. No barrier was searched between that state and the gas or a path's start, so the desorption barrier is taken as the binding's size. A reaction's values are those of the site where its path was followed, and its product may lie lower at another. A table of the fastest reaction's rates takes each method's own fastest at each temperature. A star marks what is bound to the surface, and ·H a molecule or ligand that has taken up a hydrogen.", "rates": {"about": "Rates are by transition-state theory, from each named method's energies on r²SCAN+rVV10's structures, with a value for each temperature. The spread is the range of the methods' logarithms. rev-vdW-DF2 and optB88-vdW are close kin, so their agreement shows little. Gases are ideal, with their translation, rigid rotation, symmetry number and spin. Calculated vibrations are r²SCAN+rVV10's harmonic ones, of the whole molecule and of the surface's light atoms that it engages. A small imaginary one counts as real, and any under 50 cm⁻¹ is raised to that. Estimated vibrations come from a rule of ours, which turns a gas's rigid motions into soft vibrations and is fitted to calculated ones, so their prefactors are only typical ones. On 919 calculated states, most of them outside that fit, it misses the free energy's thermal part by 12% on average (about 13-fold in a rate at 280 °C), and by far more with bulky ligands, so it's shifted to match a like calculated state where there is one. Where H₂ meets a precursor's fragment, the estimate for a top or an added product is instead the median of the like calculated ones, which misses those by 7% on average. Every site is taken to cover 0.2 nm², to match the calculated one, to ignore its neighbours and to trap each molecule that strikes it while it's empty. Desorption follows from that by detailed balance. “At once” marks a constant over kT/h, about 10¹³ s⁻¹, where this theory fails and no spread is given. A reaction's rate is how fast an unreacted site is converted for good, if that were its only reaction. A product can fall back until its by-product leaves, or until a further step uses it up, which is assumed to take a second. Only the time that a site spends unreacted is counted, so a rate can exceed that step's. An H atom that splits off an arriving molecule on a metal is assumed not to return. The rate includes the wait for a molecule, so it can't exceed the collisions, and methods that all reach that limit may still differ on the barrier. Tunnelling, other conformers and a weakly bound molecule's free gliding are left out, so the spread isn't the whole error. These are single steps on an ideal face, and not rates of growth.", "celsius": [250, 400, 550], "pressures_Pa": {"precursor": 10, "co-reactant": 100}}, "surfaces": {"Mo(110)": {"is": "bare Mo(110)", "work_function_eV": {"r²SCAN+rVV10": 4.74}}, "ZrO₂": {"is": "hydroxylated monoclinic ZrO₂(-111), with 4.5 bridging OH per nm²", "note": "Every OH bridges two Zr, whereas half of those on the like face of HfO₂ are terminal, so the two differ in their sites as well as their cation.", "slab's_band_edges_from_the_vacuum_eV": {"r²SCAN+rVV10": {"highest_filled": -6.52, "lowest_empty": -2.09}, "HSE06-D3(BJ)": {"highest_filled": -7.22, "lowest_empty": -1.67}}}}, "precursor_on_the_clean_surfaces": {"Mo(110)": {"cell": "1.12 nm², 64 atoms before the gas, 3×3 k-points and 540 eV", "doubts": ["Some of these results are doubtful; see the notes after them."], "whole_molecule": "No adsorbed state in which it stays whole is given.", "fastest_reaction_by_r²SCAN+rVV10_at_400_C": {"equation": "MoOCl₄ → MoOCl₃* + Cl*", "doubts": ["Some of these results are doubtful; see the notes after them."], "sort": "scission of its Mo–Cl bond", "bader_charge_of_the_gas's_atoms_at_its_end_e": -2.13, "reaction_energy_eV": {"r²SCAN+rVV10": -7.1, "rev-vdW-DF2": -6.48, "optB88-vdW": -6.42, "spread": "0.68 eV (10%)"}, "vibrations": "calculated", "notes_on_the_results": {"doubts": ["No barrier was found on the path to its product, so its rate is an upper limit."]}}, "log10_rate_of_the_fastest_reaction_per_site_per_second": {"r²SCAN+rVV10": [4.2, 4.1, 4.1], "rev-vdW-DF2": [4.2, 4.1, 4.1], "optB88-vdW": [4.2, 4.1, 4.1], "spread": [0.0, 0.0, 0.0]}, "other_reactions": [{"equation": "MoOCl₄ → MoCl₄* + O*", "doubts": ["Some of these results are doubtful; see the notes after them."], "r²SCAN+rVV10": {"top_eV": -6.28, "reaction_energy_eV": -8.04}, "notes_on_the_results": {"doubts": ["Its saddle is DFT's version of a proposed path's top, and wasn't joined to the reactants and the product, so a higher one may lie on the way.", "Its reaction energy is that of a lower form of the product, to which no way was calculated."]}}], "notes_on_the_results": {"doubts": ["No bound state of the whole molecule was found.", "The search for poses also met a reacted state (MoOCl₄ → MoOCl* + Cl* + Cl* + Cl*) at about -8.4 eV in r²SCAN+rVV10, below the bound molecule and every product on the surface that is given. No path to it is given, so the molecule may be held more firmly than these values and rates suggest."]}}, "ZrO₂": {"cell": "1.33 nm², 126 atoms before the gas, 1×1 k-points and 540 eV", "doubts": ["Some of these results are doubtful; see the notes after them."], "whole_molecule": {"held_by": "2 bonds between its Mo and the face's O, 2 bonds between its Cl and the face's Zr, 2 hydrogen bonds between its Cl and the face's H and 1 hydrogen bond between its O and the face's H", "shortest_distances_Å": {"its Mo to the face's O": 2.06, "its Cl to the face's Zr": 2.64, "its Cl to the face's H": 2.12}, "its_most_stretched_bond": "Mo–Cl, by 14%", "bader_charge_of_the_bound_molecule_e": -0.42, "binding_energy_eV": {"r²SCAN+rVV10": -2.44, "rev-vdW-DF2": -2.02, "optB88-vdW": -2.21, "HSE06-D3(BJ)": -2.78, "ωB97M-V": -2.67, "spread": "0.76 eV (31%)"}, "vibrations": "calculated", "desorption": {"log10_prefactor_per_second_at_400_C": 18.1, "log10_rate_constant_per_second": {"r²SCAN+rVV10": [-4.2, 0.8, 3.9], "rev-vdW-DF2": [-0.2, 3.9, 6.5], "optB88-vdW": [-1.9, 2.6, 5.4], "HSE06-D3(BJ)": [-7.5, -1.7, 1.8], "ωB97M-V": [-6.4, -0.9, 2.5], "spread": [7.3, 5.6, 4.7]}}}, "fastest_reaction_by_r²SCAN+rVV10_at_400_C": {"equation": "O–H* + MoOCl₄ → O–MoOCl₃* + HCl", "sort": "exchange of its Cl with the face's O–H", "lengths_at_its_top_Å": {"O–H, parting": 1.05, "H–Cl, forming": 1.74, "Mo–O, forming": 2.01}, "barrier_eV": {"r²SCAN+rVV10": 0.43, "rev-vdW-DF2": 0.42, "optB88-vdW": 0.43, "HSE06-D3(BJ)": 0.47, "ωB97M-V": 0.63, "spread": "0.21 eV (49%)"}, "top_eV": {"r²SCAN+rVV10": -2.01, "rev-vdW-DF2": -1.6, "optB88-vdW": -1.78, "HSE06-D3(BJ)": -2.31, "ωB97M-V": -2.04, "spread": "0.71 eV (35%)"}, "reaction_energy_with_the_by_product_in_the_gas_eV": {"r²SCAN+rVV10": -2.33, "rev-vdW-DF2": -1.96, "optB88-vdW": -2.1, "HSE06-D3(BJ)": -2.69, "ωB97M-V": -2.58, "spread": "0.73 eV (31%)"}, "vibrations": "calculated", "log10_prefactor_per_second_at_400_C": 12.9, "notes_on_the_results": {"doubts": ["A path with a saddle 0.34 eV lower was passed over, for its poorer product or its other stages."]}}, "log10_rate_of_the_fastest_reaction_per_site_per_second": {"r²SCAN+rVV10": [4.2, 4.1, 4.1], "rev-vdW-DF2": [4.2, 4.1, 4.1], "optB88-vdW": [4.2, 4.1, 4.1], "HSE06-D3(BJ)": [4.2, 4.1, 4.1], "ωB97M-V": [4.2, 4.1, 4.1], "spread": [0.0, 0.0, 0.0]}, "other_reactions": [{"equation": "MoOCl₄ → MoOCl₃* + Cl*", "doubts": ["Its top is the highest structure on the lowest way through all that DFT's search calculated, and may be no true saddle.", "Some of these results are doubtful; see the notes after them."], "r²SCAN+rVV10": {"top_eV": -2.01, "reaction_energy_eV": -3.98}, "notes_on_the_results": {"doubts": ["Its reaction energy is that of a lower form of the product, to which no way was calculated."]}}], "notes_on_the_results": {"doubts": ["The face has rearranged under the bound molecule, in that 1 of its Zr–O bonds parted. The binding includes that, and no barrier to it was searched for."]}}}, "co_reactant_on_the_clean_surface": {"Mo(110)": {"cell": "1.12 nm², 64 atoms before the gas, 3×3 k-points and 510 eV", "whole_molecule": {"held_by": "2 bonds between its H and the face's Mo", "shortest_distances_Å": {"its H to the face's Mo": 1.88}, "its_most_stretched_bond": "H–H, by 17%", "bader_charge_of_the_bound_molecule_e": -0.17, "binding_energy_eV": {"r²SCAN+rVV10": -0.5, "rev-vdW-DF2": -0.4, "optB88-vdW": -0.35, "spread": "0.15 eV (30%)"}, "vibrations": "calculated", "desorption": {"log10_prefactor_per_second_at_400_C": 14.4, "log10_rate_constant_per_second": {"r²SCAN+rVV10": [10.2, 11.2, 11.7], "rev-vdW-DF2": [11.1, 11.9, 12.3], "optB88-vdW": [11.6, 12.3, 12.6], "spread": [1.4, 1.1, 0.9]}}}, "fastest_reaction_by_r²SCAN+rVV10_at_400_C": {"equation": "H₂ → H* + H*", "doubts": ["Some of these results are doubtful; see the notes after them."], "sort": "scission of its H–H bond", "lengths_at_its_top_Å": {"H–H, parting": 1.06}, "bader_charge_of_the_gas's_atoms_at_its_end_e": -0.98, "barrier_eV": {"r²SCAN+rVV10": 0.05, "rev-vdW-DF2": 0.07, "optB88-vdW": 0.08, "spread": "0.03 eV"}, "top_eV": {"r²SCAN+rVV10": -0.45, "rev-vdW-DF2": -0.34, "optB88-vdW": -0.27, "spread": "0.18 eV (40%)"}, "reaction_energy_eV": {"r²SCAN+rVV10": -1.62, "rev-vdW-DF2": -1.41, "optB88-vdW": -1.33, "spread": "0.29 eV (18%)"}, "vibrations": "calculated", "log10_prefactor_per_second_at_400_C": 13.0, "notes_on_the_results": {"doubts": ["By r²SCAN+rVV10 at 400 °C its H could return within a second, so its rate holds only if that H is carried off."]}}, "log10_rate_of_the_fastest_reaction_per_site_per_second": {"r²SCAN+rVV10": [6.2, 6.2, 6.1], "rev-vdW-DF2": [6.2, 6.1, 6.0], "optB88-vdW": [6.2, 6.0, 5.9], "spread": [0.0, 0.2, 0.2]}}}, "co_reactant_on_what_the_precursor_leaves_at_250_C": {"ZrO₂": {"the_fragment": "It's the product of O–H* + MoOCl₄ → O–MoOCl₃* + HCl. The fragment is taken as given. By r²SCAN+rVV10 at 250 °C and 10 Pa it forms at 10^4.2 s⁻¹ for each site. An atom that is called the face's may be the fragment's.", "cell": "1.33 nm², 130 atoms before the gas, 1×1 k-points and 540 eV", "whole_molecule": {"held_by": "no bond or hydrogen bond, going by distances", "shortest_distances_Å": {"its H to the face's Zr": 2.6}, "bader_charge_of_the_bound_molecule_e": 0.01, "binding_energy_eV": {"r²SCAN+rVV10": -0.19, "rev-vdW-DF2": -0.15, "optB88-vdW": -0.18, "HSE06-D3(BJ)": -0.2, "ωB97M-V": -0.2, "spread": "0.05 eV (26%)"}, "vibrations": "calculated", "desorption": {"log10_rate_constant_per_second": {"r²SCAN+rVV10": ["at once", "at once", "at once"], "rev-vdW-DF2": ["at once", "at once", "at once"], "optB88-vdW": ["at once", "at once", "at once"], "HSE06-D3(BJ)": ["at once", "at once", "at once"], "ωB97M-V": [13.0, "at once", "at once"]}}}, "fastest_reaction_by_r²SCAN+rVV10_at_400_C": {"equation": "MoOCl₃* + H₂ → MoHOCl₂* + HCl", "sort": "transfer of its hydrogen to the fragment's Cl", "lengths_at_its_top_Å": {"H–H, parting": 1.17, "H–Cl, forming": 1.4, "Mo–H, forming": 1.77}, "barrier_eV": {"r²SCAN+rVV10": 1.32, "rev-vdW-DF2": 1.3, "optB88-vdW": 1.38, "HSE06-D3(BJ)": 1.27, "ωB97M-V": 1.41, "spread": "0.14 eV (11%)"}, "top_eV": {"r²SCAN+rVV10": 1.13, "rev-vdW-DF2": 1.16, "optB88-vdW": 1.21, "HSE06-D3(BJ)": 1.06, "ωB97M-V": 1.21, "spread": "0.15 eV (13%)"}, "reaction_energy_with_the_by_product_in_the_gas_eV": {"r²SCAN+rVV10": 1.22, "rev-vdW-DF2": 1.19, "optB88-vdW": 1.25, "HSE06-D3(BJ)": 1.03, "ωB97M-V": 0.93, "spread": "0.32 eV (26%)"}, "vibrations": "calculated", "log10_prefactor_per_second_at_400_C": 11.4}, "log10_rate_of_the_fastest_reaction_per_site_per_second": {"r²SCAN+rVV10": [-7.6, -5.1, -3.5], "rev-vdW-DF2": [-7.8, -5.3, -3.7], "optB88-vdW": [-8.3, -5.7, -4.0], "HSE06-D3(BJ)": [-7.0, -4.6, -3.1], "ωB97M-V": [-8.3, -5.7, -4.0], "spread": [1.3, 1.1, 0.9]}, "other_reactions": [{"equation": "MoOCl₃* + H₂ → MoHCl₃(OH)*", "r²SCAN+rVV10": {"top_eV": 1.86, "reaction_energy_eV": 0.67}, "notes_on_the_results": {"doubts": ["At 400 °C its product mostly falls back."]}}]}}, "comparison": {"about": "These are calculated steps on ideal slabs, and no forecast of whether or where a film grows, even where the methods agree. A rule that we built on such steps called 22 of 50 published cases of selective deposition rightly (44%), where always saying “no selectivity” gets 25. What follows comes from the same states as the rates above. The precursor's uptake is how often an empty site gains it for at least a second. Where the bound molecule stays that long, every collision is assumed to count, less any that a calculated saddle before that state turns back. Otherwise it's the collisions times the chance of its likeliest reaction that leaves its central atom there. It has a range where a product can fall back or carry that atom off, or where the whole molecule, if it ignored its neighbours, would fill most sites but leaves within a second, as the further step that uses that state up takes a second or no time. Where r²SCAN+rVV10 has a by-product leave within that second, its calculated exit is the further step, and gives no range.", "log10_of_the_precursor's_uptake_on_Mo(110)_over_that_on_ZrO₂": {"r²SCAN+rVV10": [0.0, 0.0, 0.0], "rev-vdW-DF2": [0.0, 0.0, 0.0], "optB88-vdW": [0.0, 0.0, 0.0], "spread": [0.0, 0.0, 0.0]}, "at_400_C": "By r²SCAN+rVV10, on Mo(110) the precursor is taken up by reacting (MoOCl₄ → MoOCl₃* + Cl*), at about 10^4 s⁻¹. On Mo(110) DFT didn't search for a barrier on the way to that path's start, so the rate may be too high. On ZrO₂ the precursor is taken up by reacting (O–H* + MoOCl₄ → O–MoOCl₃* + HCl), at about 10^4 s⁻¹. Its calculated uptake is within tenfold on the two by all 3 methods. It's over 1 s⁻¹ on both by all 3 methods."}, "run_times": {"about": "Measured hours of all the calculations that this pair draws on, most of which other records share. A card is a GPU.", "programs": ["dft", "dft", "PET-MAD-S 1.6.0", "simple-dftd3 1.7"], "r²SCAN+rVV10": {"core_hours": 434.06, "card_hours": 0.03}, "rev-vdW-DF2": {"core_hours": 18.23}, "optB88-vdW": {"core_hours": 19.57}, "HSE06-D3(BJ)": {"core_hours": 31.66, "card_hours": 0.02}, "ωB97M-V": {"core_hours": 155.23, "card_hours": 0.01}, "searches, and other runs": {"core_hours": 215.43, "card_hours": 0.14}}}